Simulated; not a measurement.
{"formula": "Sc5Ag", "space_group": "Cm", "property": "electric field gradients and quadrupole couplings", "method": {"name": "r²SCAN", "program": "dft", "known_error": "In our tests on 74 crystals, none a known magnet or with a U, 83 quadrupole couplings lay typically 10% from the measured ones, but small ones can be far off, and in four salts with nearly degenerate d orbitals Fe's Mössbauer splittings were mostly 1.6 to 3 times too large."}, "notes": ["The gradients are for atoms at rest. Vzz is the tensor's principal value of largest size. A coupling is the size of eQVzz/h, for the isotope's tabulated quadrupole moment Q (Stone, IAEA, INDC(NDS)-0833, 2021). A site's number counts its element's sites in the structure's order.", "The gradients are those of the magnetic state, whose order, uneven filling of the orbitals or slight distortion can give a site a gradient or an asymmetry that the structure's symmetry forbids. Where it makes a site's atoms differ, the largest is given. An NQR line leaves out the hyperfine field of that order, which would split it."], "caution": "Some of these results are doubtful; see the notes after them.", "structure": {"cell": {"a": 11.297, "b": 3.451, "c": 7.673, "beta": 111.21}, "sites": [["Sc", "2a", 0, 0, 0], ["Sc", "2a", -0.0232, 0, 0.5446], ["Sc", "2a", 0.2923, 0, 0.7092], ["Sc", "2a", 0.319, 0, 0.1693], ["Sc", "2a", 0.6422, 0, 0.3507], ["Ag", "2a", 0.6463, 0, 0.8566]], "relaxed_in": "r²SCAN", "starting_structure": "a calculated one from the Alexandria database"}, "values": {"sites": {"Sc1": {"Vzz_1e21_V_per_m2": 3.34, "asymmetry": 0.46, "Vzz_axis": "at 84° to its shortest bond (to Ag)", "isotope": "45Sc", "quadrupole_coupling_size_MHz": 17.8, "highest_NQR_line_MHz": 3.73}, "Sc2": {"Vzz_1e21_V_per_m2": -0.56, "asymmetry": 0.63, "Vzz_axis": "at 40° to its shortest bond (to Ag)", "isotope": "45Sc", "quadrupole_coupling_size_MHz": 2.99, "highest_NQR_line_MHz": 0.615}, "Sc3": {"Vzz_1e21_V_per_m2": 1.8, "asymmetry": 0.15, "Vzz_axis": "at 83° to its shortest bond (to Ag)", "isotope": "45Sc", "quadrupole_coupling_size_MHz": 9.55, "highest_NQR_line_MHz": 2.04}, "Sc4": {"Vzz_1e21_V_per_m2": 0.92, "asymmetry": 0.36, "Vzz_axis": "along b", "isotope": "45Sc", "quadrupole_coupling_size_MHz": 4.9, "highest_NQR_line_MHz": 1.04}, "Sc5": {"Vzz_1e21_V_per_m2": 2.38, "asymmetry": 0.04, "Vzz_axis": "at 37° to its shortest bond (to Sc)", "isotope": "45Sc", "quadrupole_coupling_size_MHz": 12.6, "highest_NQR_line_MHz": 2.71}, "Ag": {"Vzz_1e21_V_per_m2": -4.74, "asymmetry": 0.93}}}, "ground_state": {"method": "r²SCAN", "program": "dft", "energy_above_hull_meV_per_atom": 62, "magnetic_order": "antiferromagnetic"}, "notes_on_the_results": {"notes": ["At Ag, a coarser mesh of k-points may change the gradient by up to a quarter, or by 0.04 × 10²¹ V/m² where it is small.", "Where the asymmetry is near 1, Vzz's sign and axis say little.", "The remaining notes are on the crystal's structure and ground state.", "The crystal's relaxation moved far from the starting structure.", "Another structure of this formula, one from Alexandria in space group P4/mmm, lies 11 meV per atom below the crystal.", "DFT often gives a metal weak moments that the real one lacks, so this one's may not be real."]}, "run_times": {"this_property": ["r²SCAN single point with electric field gradients, 2 runs (12 atoms, spin-polarised): 2.6 min (400 k-points) and 3.9 min (735 k-points) on 16 vCPUs (AMD EPYC)."]}}